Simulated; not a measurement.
{"formula": "Li2MnSnCl6", "space_group": "R3", "property": "Mössbauer parameters", "of": {"nucleus": "119Sn"}, "method": {"name": "r²SCAN", "program": "dft", "known_error": "In our tests its isomer shifts missed 27 measured ones by 0.12 mm/s on average, and its splittings were typically a quarter off, and too large for tin(II)."}, "notes": ["The parameters are for atoms at rest. Velocities are for the γ ray of 23.87 keV. They are calculated without the U, on the structure and in the magnetic order that r²SCAN+U gave. The splitting has the sign of eQVzz, for the excited level's tabulated quadrupole moment Q of −132 mb (Stone, IAEA, INDC(NDS)-0833, 2021).", "The hyperfine field rests on the calculated magnetic order, leaves out its orbital and dipolar parts, and isn't given as a value. At Sb in Pd₂MnSb it was 15% too large (Phys. Rev. C 13, OSTI 7362589).", "The isomer shift is against CaSnO₃ or SnO₂, from the density at the nucleus by a straight line that is fitted to the measured shifts of 27 sites. How well it ranks similar crystals hasn't been tested.", "Spin–orbit coupling is left out, which can move the gradients at and beside Sn. In our tests it moved some heavy elements' by next to nothing, and Bi's in Bi₂Se₃ by over half.", "The gradients are those of the magnetic state, whose order, uneven filling of the orbitals or slight distortion can give a site a gradient or an asymmetry that the structure's symmetry forbids.", "The remaining notes are on the crystal's structure and ground state.", "In our tests on five chlorides and bromides, the gap in r²SCAN with a U was up to 1.5 eV too narrow.", "r²SCAN+U can choose the wrong magnetic order, or give one to a crystal that really has none."], "values": {"sites": {"Sn": {"isomer_shift_mm_per_s": 4.39, "quadrupole_splitting_mm_per_s": -0.12, "Vzz_1e21_V_per_m2": 1.45, "asymmetry": 0.03, "Vzz_axis": "along c", "contact_hyperfine_field_T": null}}}, "structure": {"cell": {"a": 6.596, "c": 18.017}, "sites": [["Li", "3a", 0, 0, 0], ["Li", "3a", 0, 0, 0.4956], ["Mn", "3a", 0, 0, 0.6922], ["Sn", "3a", 0, 0, 0.199], ["Cl", "9b", 0.0058, 0.341, 0.7604], ["Cl", "9b", 0.0166, 0.6238, 0.2662]], "relaxed_in": "r²SCAN+U (U = 1.7 eV on Mn)", "starting_structure": "a calculated one from the Alexandria database"}, "ground_state": {"method": "r²SCAN+U", "program": "dft", "energy_above_hull_meV_per_atom": 40, "magnetic_order": "antiferromagnetic"}, "notes_on_the_results": {"notes": ["At Sn the calculation gives a contact hyperfine field of size 0.3 T.", "By Löwdin's projections, Sn's valence shell holds 1.95 s and 1.28 p electrons, of which the p orbital along the axis of Vzz holds 0.42 electrons, and the two across it 0.43 each on average. These counts move charge from anions to cations, so they compare only between sites with like neighbours, and to about 0.03 electron. In our tests an imbalance of under 0.2 electron followed the gradient poorly. In a few test crystals an s electron was worth about +3.6 mm/s of shift, and a p electron −0.4."]}, "run_times": {"this_property": ["r²SCAN single point, 2 runs (20 atoms, spin-polarised): 13 s (24 k-points) and 31 s (108 k-points) on 16 vCPUs (Intel Xeon).", "r²SCAN single point with electric field gradients (20 atoms, 108 k-points, spin-polarised): 53 s on 16 vCPUs (Intel Xeon).", "r²SCAN single point (20 atoms, 108 k-points, spin-polarised): 2.1 min on 16 vCPUs (Intel Xeon).", "Together these used 59 vCPU-minutes."]}}